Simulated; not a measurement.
{"formula": "MgZn2WN4", "space_group": "I-42m", "property": "relaxed structure and formation energy", "method": {"name": "r²SCAN", "program": "our DFT code", "known_error": "On compounds other than oxides and halides in our tests, it missed measured formation enthalpies by 0.06 eV per atom and volumes by 1.6% on average. Its competing phases and elements may have used any of our builds. Put on one zero, their energies agreed within 0.13 meV per atom in nine of ten, but about one magnetic run in fifty ended in another state."}, "notes": ["A learned potential took the relaxation's first steps, and DFT finished it. No distortion of lower symmetry was looked for, except any that an order of spins or orbitals brings, so the crystal may be unstable against one.", "The values with spin–orbit coupling rest on a further run, with no atom moved. All the others leave it out.", "The hull is built from a list of measured and predicted phases of these elements, in the same method. Most of those were relaxed by a learned potential and then loosely by DFT, which in a few left the potential's cell as it was.", "In our tests the cohesive energies of 22 transition metals missed by 0.4 eV per atom on average, and a compound carries its elements' errors in proportion.", "The formation energy is relative to hcp Mg, hcp Zn, bcc W and N₂ molecules.", "Our list of phases has no other structure of this formula, so none was compared.", "The gap in r²SCAN is typically 20 to 30% too narrow, by our tests."], "structure": {"cell": {"a": 4.699, "c": 8.965}, "sites": [["Mg", "2a", 0, 0, 0], ["Zn", "4d", 0, 0.5, 0.25], ["W", "2b", 0, 0, 0.5], ["N", "8i", 0.2305, 0.2305, 0.3804]], "relaxed_in": "r²SCAN", "before_relaxation": {"source": "a calculated one from the Alexandria database", "space_group": "I-42m", "cell": {"a": 4.747, "c": 9.072}, "sites": [["Mg", "2a", 0, 0, 0], ["Zn", "4d", 0, 0.5, 0.25], ["W", "2b", 0, 0, 0.5], ["N", "8i", 0.2307, 0.2307, 0.3808]]}}, "values": {"formation_energy_eV_per_atom": -0.629, "energy_above_hull_meV_per_atom": 10, "cohesive_energy_eV_per_atom": 4.6, "band_gap_eV": 2.67, "gap_is_direct": true, "least_direct_gap_eV": 2.67, "density_g_per_cm3": 6.63, "volume_Å3_per_atom": 12.37, "magnetic_order": "none", "formation_energy_with_spin_orbit_eV_per_atom": -0.622, "band_gap_with_spin_orbit_eV": 2.6, "least_direct_gap_with_spin_orbit_eV": 2.6, "dimensions_of_bonding": 3, "is_polar": false, "nearest_neighbours_Å": {"W–N": 1.87, "Zn–N": 2.04, "Mg–N": 2.09}, "neighbours": {"Mg": "4 N at 2.09 Å [MgN₄ tetrahedron, angles 105 to 118°]", "Zn": "4 N at 2.04 Å [ZnN₄ tetrahedron]", "W": "4 N at 1.87 Å [WN₄ tetrahedron]", "N": "1 W at 1.87 Å, 2 Zn at 2.04 Å and 1 Mg at 2.09 Å"}, "shortest_distances_of_other_pairs_Å": {"Mg–Zn": 3.25, "Zn–W": 3.25, "Mg–W": 3.32, "Zn–Zn": 3.32}, "lowest_mixture_of_other_formulas": [{"formula": "Zn3WN4", "space_group": "Pmn2_1", "share_of_atoms": 0.667, "formation_energy_eV_per_atom": -0.42, "structure_is_from": "the Materials Project"}, {"formula": "Mg3WN4", "space_group": "Pmn2_1", "share_of_atoms": 0.333, "formation_energy_eV_per_atom": -1.076, "structure_is_from": "OQMD"}], "energy_above_that_mixture_meV_per_atom": 10}, "repeats": [{"of": "relaxation and ground state", "report": ["VASP relaxed MgZn₂WN₄ again in r²SCAN, from our DFT code's structure but with its own starting spins, with VASP's own PAW files and energies of the elements. Our DFT code's values are in brackets.", "It has space group I-42m, with a = 4.699 Å (4.699 Å), c = 8.974 Å (8.965 Å), and no atom shifted by more than 0.003 Å within the cell.", "Formation energy: −0.628 eV per atom (−0.629).", "Volume: 12.39 Å³ per atom (12.37).", "Gap: 2.67 eV (2.67)."], "run_times": {"this_calculation": ["The learned potential PET-OMat, finite-difference Hessian to precondition DFT's relaxation (8 atoms): 10 s on 4 vCPUs (AMD EPYC)."]}}], "notes_on_the_results": {"notes": ["Through its 4 N, Mg shares corners with 8 Zn and 4 W. Through its 4 N, Zn shares corners with 4 Mg, 4 Zn (Zn–N–Zn 109°) and 4 W. Through its 4 N, W shares corners with 4 Mg and 8 Zn.", "No moments survive from a start with parallel spins.", "The band gap is direct, at the zone-boundary point k = (0, 0, 1). Here k is in the reciprocal axes of the conventional cell."]}, "run_times": {"relaxation_and_ground_state": ["The learned potential PET-MAD, first guess at the structure, which DFT may not use (8 atoms): 17 s on 4 vCPUs (AMD EPYC).", "Our DFT code, r²SCAN single point, 3 runs (8 atoms): from 6 s (75 k-points) to 20 s (5×5×5 k-mesh, spin-polarised) on 4 vCPUs, summing to 36 s.", "Our DFT code, r²SCAN relaxation (8 atoms, 5×5×5 k-mesh, 5 steps): 9 s on 4 vCPUs (AMD EPYC).", "Our DFT code, r²SCAN single point with band energies, 2 runs (8 atoms, 5×5×5 k-mesh): 6 s (bands at 3 k-points) and 10 s (bands at 70 k-points) on 4 vCPUs (AMD EPYC).", "Our DFT code, r²SCAN+SOC single point with band energies (8 atoms, 75 k-points, bands at 7 k-points): 12 s on 4 vCPUs (AMD EPYC).", "Together these used 6.0 vCPU-minutes."]}}